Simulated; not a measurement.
{"series": "Capture at the levels of Tc_Ga in β-Ga₂O₃", "what_changes": "the charge", "about": "These values are gathered from the members' own records, and the series may have further members that aren't given here. A pair of members is compared in the methods that have both. The methods disagree on it if two put it in opposite orders, each by more than any stated margin, and it's otherwise too close to tell if one is within that margin. Signs are counted likewise. A percentage is null where the mean size is within the margin. Agreement between methods doesn't show that they're right.", "quantities": [{"quantity": "the level above the valence band, in eV", "methods_and_checks": ["DFT, in supercells of 120 to 224 sites, with the screened hybrid HSE06, r²SCAN with 1/ε∞ of exact exchange (DD-r²SCAN), the middle-range hybrid HISS and plain r²SCAN. Each has its own band edges and its own curves, along the line between the two charges' minima. A small v is a vacancy. HSE06's levels passed their lab check, missing 55 measured ones, mostly in Si, Ge and GaN, by 0.13 eV on average (10% of the gap), while HISS's and r²SCAN's failed it. HSE06's differences within a host missed by 0.14 eV, nearly their own mean size, its only three in oxides were about 0.4 eV too shallow, and no gate oxide or silicon nitride was checked."], "members": [{"member": "(+2/+1)", "note": "It lies on site 2 of Ga's 2 kinds (6 O at a mean 2.00 Å in the crystal).", "HSE06": 0.86, "DD-r²SCAN": 1.22, "HISS": 1.09, "r²SCAN": 0.31}, {"member": "(+1/0)", "note": "It lies on site 2 of Ga's 2 kinds (6 O at a mean 2.00 Å in the crystal).", "HSE06": 3.55, "DD-r²SCAN": 4.28, "HISS": 4.03, "r²SCAN": 2.88}], "agreement": {"margin": 0.03, "all methods": {"on_each_member's_sign": {"disagree": 0}, "on_each_pair's_order": {"disagree": 0}}, "DD-r²SCAN against HSE06": {"on_each_member's_sign": {"disagree": 0}, "on_each_pair's_order": {"disagree": 0}, "mean_difference": 0.545, "mean_absolute_difference_as_percent_of_the_mean_size": 24.7, "mean_absolute_difference_in_changes_between_members_as_percent_of_their_mean_size": 13.8}, "HISS against HSE06": {"on_each_member's_sign": {"disagree": 0}, "on_each_pair's_order": {"disagree": 0}, "mean_difference": 0.355, "mean_absolute_difference_as_percent_of_the_mean_size": 16.1, "mean_absolute_difference_in_changes_between_members_as_percent_of_their_mean_size": 9.3}, "r²SCAN against HSE06": {"on_each_member's_sign": {"disagree": 0}, "on_each_pair's_order": {"disagree": 0}, "mean_difference": -0.61, "mean_absolute_difference_as_percent_of_the_mean_size": 27.7, "mean_absolute_difference_in_changes_between_members_as_percent_of_their_mean_size": 4.5}}}, {"quantity": "the mean of the two charges' relaxation energies, in eV", "methods_and_checks": ["DFT, in supercells of 120 to 224 sites, with the screened hybrid HSE06, r²SCAN with 1/ε∞ of exact exchange (DD-r²SCAN), the middle-range hybrid HISS and plain r²SCAN. Each has its own band edges and its own curves, along the line between the two charges' minima. A small v is a vacancy. These missed their lab check: 20 in HSE06, mostly in GaN, were too large by 0.17 eV on average (53% of their mean), as an offset and not a factor, though changes within a host were good to 28%."], "members": [{"member": "(+2/+1)", "note": "It lies on site 2 of Ga's 2 kinds (6 O at a mean 2.00 Å in the crystal). r²SCAN's rests on an extended curve.", "HSE06": 0.95, "DD-r²SCAN": 1.02, "HISS": 1.08, "r²SCAN": 0.8}, {"member": "(+1/0)", "note": "It lies on site 2 of Ga's 2 kinds (6 O at a mean 2.00 Å in the crystal). r²SCAN's rests on an extended curve.", "HSE06": 0.84, "DD-r²SCAN": 0.9, "HISS": 0.93, "r²SCAN": 0.76}], "agreement": {"margin": 0.03, "all methods": {"on_each_member's_sign": {"disagree": 0}, "on_each_pair's_order": {"disagree": 0}}, "DD-r²SCAN against HSE06": {"on_each_member's_sign": {"disagree": 0}, "on_each_pair's_order": {"disagree": 0}, "mean_difference": 0.065, "mean_absolute_difference_as_percent_of_the_mean_size": 7.3, "mean_absolute_difference_in_changes_between_members_as_percent_of_their_mean_size": 9.1}, "HISS against HSE06": {"on_each_member's_sign": {"disagree": 0}, "on_each_pair's_order": {"disagree": 0}, "mean_difference": 0.11, "mean_absolute_difference_as_percent_of_the_mean_size": 12.3, "mean_absolute_difference_in_changes_between_members_as_percent_of_their_mean_size": 36.4}, "r²SCAN against HSE06": {"on_each_member's_sign": {"disagree": 0}, "on_each_pair's_order": {"disagree": 0}, "mean_difference": -0.115, "mean_absolute_difference_as_percent_of_the_mean_size": 12.8, "mean_absolute_difference_in_changes_between_members_as_percent_of_their_mean_size": 63.6}}}, {"quantity": "the classical barrier to capturing an electron, in eV, where the level is in the gap and the curves give one under 2.5", "methods_and_checks": ["DFT, in supercells of 120 to 224 sites, with the screened hybrid HSE06, r²SCAN with 1/ε∞ of exact exchange (DD-r²SCAN), the middle-range hybrid HISS and plain r²SCAN. Each has its own band edges and its own curves, along the line between the two charges' minima. A small v is a vacancy. These missed their lab check: half of 16 in HSE06 were 0.12 to 2.3 eV where the measured activation energy is under 0.09, so a high one doesn't show that the real capture is slow."], "members": [{"member": "(+2/+1)", "note": "It lies on site 2 of Ga's 2 kinds (6 O at a mean 2.00 Å in the crystal)."}, {"member": "(+1/0)", "note": "It lies on site 2 of Ga's 2 kinds (6 O at a mean 2.00 Å in the crystal). r²SCAN's rests on an extended curve.", "HSE06": 0.01, "DD-r²SCAN": 0.04, "HISS": 0.05}]}, {"quantity": "the classical barrier to capturing a hole, in eV, where the level is in the gap and the curves give one under 2.5", "methods_and_checks": ["DFT, in supercells of 120 to 224 sites, with the screened hybrid HSE06, r²SCAN with 1/ε∞ of exact exchange (DD-r²SCAN), the middle-range hybrid HISS and plain r²SCAN. Each has its own band edges and its own curves, along the line between the two charges' minima. A small v is a vacancy. These missed their lab check: half of 16 in HSE06 were 0.12 to 2.3 eV where the measured activation energy is under 0.09, so a high one doesn't show that the real capture is slow."], "members": [{"member": "(+2/+1)", "note": "It lies on site 2 of Ga's 2 kinds (6 O at a mean 2.00 Å in the crystal). DD-r²SCAN's and HISS's rest on an extended curve.", "HSE06": 0.0, "DD-r²SCAN": 0.02, "HISS": 0.0, "r²SCAN": 0.07}, {"member": "(+1/0)", "note": "It lies on site 2 of Ga's 2 kinds (6 O at a mean 2.00 Å in the crystal)."}]}]}